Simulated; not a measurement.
{"series": "A molecule breaks one of a surface atom's bonds (the etchant: H₂O; the proton's relay: NH₃; the surface: Ge(110), with one H on each top Ge atom; the site: 1; the atom's end groups: (OH); the atom's bonds to the solid: 3; the kind of bond: one to the solid)", "what_changes": "the bond", "about": "These values are gathered from the members' own records, and the series may have further members that aren't given here. A pair of members is compared in the methods that have both. The methods disagree on it if two put it in opposite orders, each by more than any stated margin, and it's otherwise too close to tell if one is within that margin. Signs are counted likewise. A percentage is null where the mean size is within the margin. Agreement between methods doesn't show that they're right.", "quantities": [{"quantity": "the adsorption energy, in eV", "methods_and_checks": ["Plane-wave PAW DFT on slabs in VASP 6.6.1, with no zero-point terms. A learned potential proposed the structures, r²SCAN+rVV10 converged them, and any other method is a single point on those. Where 17 saddles from the same search were set against experiments, mostly for small molecules on silicon and metals, r²SCAN+rVV10's energy from the gas was off by 0.38 eV on average (70% of their mean size), and too low in 16. Against seven measured activation energies of eliminations from silanes, halodisilanes and germanes in the gas, r²SCAN+rVV10 with zero-point terms was off by 0.18 eV on average (8%), and missed our mark on the changes between like reactions (0.28 eV off, or about 100% of their mean size). On those molecules ωB97M-V (7%) and CCSD(T) (5%) met our marks. The highest step of one atom's removal didn't predict the measured activation energies of eight whole etches of Si and SiO₂, and missed our mark. Three of those, all by halogens or their atoms, had a stage for which no path to a stable product was found, and the other five were off by 0.8 eV on average (about 80%). These checks, and any counts of repeated searches, are from calculations in our DFT code, another code. The quickest 26 of 28 steps that were searched afresh in both codes had the same sort of outcome, though in one a search found only a part of the path. Their r²SCAN+rVV10 barriers and other energies differed by a mean 0.018 eV (under 2%), and by at most 0.05 eV but for two reaction energies (0.13 and 0.28 eV), whose searches probably found different products. The other 2 weren't compared. RPBE has no dispersion term, so can put a state that dispersion binds, as it does a large adsorbed molecule, far too high. The methods' agreement is therefore also counted without it. A value “on a cluster” is a hybrid's on the slab, corrected to the named method on a cluster that is cut from it, and so isn't independent of that hybrid's."], "members": [{"member": "to *Ge (a back bond)", "note": "Its own record lists a doubt. Its path starts with one bond already parted, for which no saddle was located.", "r²SCAN+rVV10": -0.9, "HSE06-D3(BJ)": -0.85, "rev-vdW-DF2": -0.85, "RPBE": -0.34, "ωB97M-V on a cluster": -0.79}, {"member": "to *GeH (a chain bond)", "r²SCAN+rVV10": -0.89, "HSE06-D3(BJ)": -0.84, "rev-vdW-DF2": -0.83, "RPBE": -0.33, "ωB97M-V on a cluster": -0.77}], "agreement": {"margin": 0.03, "all methods but RPBE and ωB97M-V on a cluster": {"on_each_member's_sign": {"agree": 2, "disagree": 0}, "on_each_pair's_order": {"agree": 0, "disagree": 0, "too_close_to_tell": 1}}, "all methods": {"on_each_member's_sign": {"agree": 2, "disagree": 0}, "on_each_pair's_order": {"agree": 0, "disagree": 0, "too_close_to_tell": 1}}, "HSE06-D3(BJ) against r²SCAN+rVV10": {"on_each_member's_sign": {"agree": 2, "disagree": 0}, "on_each_pair's_order": {"agree": 0, "disagree": 0, "too_close_to_tell": 1}, "mean_difference": 0.05, "mean_absolute_difference_as_percent_of_the_mean_size": 5.6, "mean_absolute_difference_in_changes_between_members_as_percent_of_their_mean_size": null}, "rev-vdW-DF2 against r²SCAN+rVV10": {"on_each_member's_sign": {"agree": 2, "disagree": 0}, "on_each_pair's_order": {"agree": 0, "disagree": 0, "too_close_to_tell": 1}, "mean_difference": 0.055, "mean_absolute_difference_as_percent_of_the_mean_size": 6.1, "mean_absolute_difference_in_changes_between_members_as_percent_of_their_mean_size": null}, "RPBE against r²SCAN+rVV10": {"on_each_member's_sign": {"agree": 2, "disagree": 0}, "on_each_pair's_order": {"agree": 0, "disagree": 0, "too_close_to_tell": 1}, "mean_difference": 0.56, "mean_absolute_difference_as_percent_of_the_mean_size": 62.6, "mean_absolute_difference_in_changes_between_members_as_percent_of_their_mean_size": null}, "ωB97M-V on a cluster against r²SCAN+rVV10": {"on_each_member's_sign": {"agree": 2, "disagree": 0}, "on_each_pair's_order": {"agree": 0, "disagree": 0, "too_close_to_tell": 1}, "mean_difference": 0.115, "mean_absolute_difference_as_percent_of_the_mean_size": 12.8, "mean_absolute_difference_in_changes_between_members_as_percent_of_their_mean_size": null}}}, {"quantity": "the reaction energy, in eV", "methods_and_checks": ["Plane-wave PAW DFT on slabs in VASP 6.6.1, with no zero-point terms. A learned potential proposed the structures, r²SCAN+rVV10 converged them, and any other method is a single point on those. Where 17 saddles from the same search were set against experiments, mostly for small molecules on silicon and metals, r²SCAN+rVV10's energy from the gas was off by 0.38 eV on average (70% of their mean size), and too low in 16. Against seven measured activation energies of eliminations from silanes, halodisilanes and germanes in the gas, r²SCAN+rVV10 with zero-point terms was off by 0.18 eV on average (8%), and missed our mark on the changes between like reactions (0.28 eV off, or about 100% of their mean size). On those molecules ωB97M-V (7%) and CCSD(T) (5%) met our marks. The highest step of one atom's removal didn't predict the measured activation energies of eight whole etches of Si and SiO₂, and missed our mark. Three of those, all by halogens or their atoms, had a stage for which no path to a stable product was found, and the other five were off by 0.8 eV on average (about 80%). These checks, and any counts of repeated searches, are from calculations in our DFT code, another code. The quickest 26 of 28 steps that were searched afresh in both codes had the same sort of outcome, though in one a search found only a part of the path. Their r²SCAN+rVV10 barriers and other energies differed by a mean 0.018 eV (under 2%), and by at most 0.05 eV but for two reaction energies (0.13 and 0.28 eV), whose searches probably found different products. The other 2 weren't compared. RPBE has no dispersion term, so can put a state that dispersion binds, as it does a large adsorbed molecule, far too high. The methods' agreement is therefore also counted without it. A value “on a cluster” is a hybrid's on the slab, corrected to the named method on a cluster that is cut from it, and so isn't independent of that hybrid's."], "members": [{"member": "to *Ge (a back bond)", "note": "Its own record lists a doubt.", "r²SCAN+rVV10": 0.3, "HSE06-D3(BJ)": 0.46, "rev-vdW-DF2": 0.31, "RPBE": 0.55, "ωB97M-V on a cluster": 0.34}, {"member": "to *GeH (a chain bond)", "r²SCAN+rVV10": 0.88, "HSE06-D3(BJ)": 1.03, "rev-vdW-DF2": 0.98, "RPBE": 1.57, "ωB97M-V on a cluster": 0.93}], "agreement": {"margin": 0.03, "all methods but RPBE and ωB97M-V on a cluster": {"on_each_member's_sign": {"agree": 2, "disagree": 0}, "on_each_pair's_order": {"agree": 1, "disagree": 0}}, "all methods": {"on_each_member's_sign": {"agree": 2, "disagree": 0}, "on_each_pair's_order": {"agree": 1, "disagree": 0}}, "HSE06-D3(BJ) against r²SCAN+rVV10": {"on_each_member's_sign": {"agree": 2, "disagree": 0}, "on_each_pair's_order": {"agree": 1, "disagree": 0}, "mean_difference": 0.155, "mean_absolute_difference_as_percent_of_the_mean_size": 26.3, "mean_absolute_difference_in_changes_between_members_as_percent_of_their_mean_size": 1.7}, "rev-vdW-DF2 against r²SCAN+rVV10": {"on_each_member's_sign": {"agree": 2, "disagree": 0}, "on_each_pair's_order": {"agree": 1, "disagree": 0}, "mean_difference": 0.055, "mean_absolute_difference_as_percent_of_the_mean_size": 9.3, "mean_absolute_difference_in_changes_between_members_as_percent_of_their_mean_size": 15.5}, "RPBE against r²SCAN+rVV10": {"on_each_member's_sign": {"agree": 2, "disagree": 0}, "on_each_pair's_order": {"agree": 1, "disagree": 0}, "mean_difference": 0.47, "mean_absolute_difference_as_percent_of_the_mean_size": 79.7, "mean_absolute_difference_in_changes_between_members_as_percent_of_their_mean_size": 75.9}, "ωB97M-V on a cluster against r²SCAN+rVV10": {"on_each_member's_sign": {"agree": 2, "disagree": 0}, "on_each_pair's_order": {"agree": 1, "disagree": 0}, "mean_difference": 0.045, "mean_absolute_difference_as_percent_of_the_mean_size": 7.6, "mean_absolute_difference_in_changes_between_members_as_percent_of_their_mean_size": 1.7}}}]}